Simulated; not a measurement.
{"series": "Loss of iPr from La(iPr)Z2 as a radical, in the gas", "what_changes": "the ligand Z, which stays", "about": "These values are gathered from the members' own records, and the series may have further members that aren't given here. A pair of members is compared in the methods that have both. The methods disagree on it if two put it in opposite orders, each by more than any stated margin, and it's otherwise too close to tell if one is within that margin. Signs are counted likewise. A percentage is null where the mean size is within the margin. Agreement between methods doesn't show that they're right.", "quantities": [{"quantity": "the reaction's enthalpy at 298 K, in kJ/mol", "methods_and_checks": ["Single points, in Gaussian bases, on PBE0-D3(BJ) structures, with shared vibrational and spin–orbit terms. CCSD(T) is in a triple-zeta basis, with MP2's correction to quadruple zeta. A member may never have been made. The check that follows covers only the members that are marked as within it. On 30 measured transition metals' bond enthalpies (nearly all to F, Cl or methyl, and none of them to Zr or Hf), ωB97M-V is off by a mean of 18 kJ/mol (4.8%), and passes the marks that were set beforehand."], "members": [{"member": "LaCp2(iPr) (Z = Cp)", "note": "CCSD(T) is unsure for LaCp2, whose T1 diagnostic is 0.070.", "ωB97M-V": 248.9, "PBE0-D3(BJ)": 222.9, "r²SCAN-D4": 214.6, "ωB97M(2)": 240.6, "CCSD(T)": 248.3}, {"member": "La(iPr)3 (Z = iPr, isopropyl)", "note": "The DFT code warned of La(iPr)2 in CCSD(T) (large singles), so that method's value is less sure.", "ωB97M-V": 257.9, "PBE0-D3(BJ)": 239.9, "r²SCAN-D4": 228.0, "ωB97M(2)": 247.1, "CCSD(T)": 247.7}], "agreement": {"margin": 4.0, "all methods": {"on_each_member's_sign": {"agree": 2, "disagree": 0}, "on_each_pair's_order": {"agree": 0, "disagree": 0, "too_close_to_tell": 1}}, "PBE0-D3(BJ) against ωB97M-V": {"on_each_member's_sign": {"agree": 2, "disagree": 0}, "on_each_pair's_order": {"agree": 1, "disagree": 0}, "mean_difference": -22.0, "mean_absolute_difference_as_percent_of_the_mean_size": 8.7, "mean_absolute_difference_in_changes_between_members_as_percent_of_their_mean_size": 88.9}, "r²SCAN-D4 against ωB97M-V": {"on_each_member's_sign": {"agree": 2, "disagree": 0}, "on_each_pair's_order": {"agree": 1, "disagree": 0}, "mean_difference": -32.1, "mean_absolute_difference_as_percent_of_the_mean_size": 12.7, "mean_absolute_difference_in_changes_between_members_as_percent_of_their_mean_size": 48.9}, "ωB97M(2) against ωB97M-V": {"on_each_member's_sign": {"agree": 2, "disagree": 0}, "on_each_pair's_order": {"agree": 1, "disagree": 0}, "mean_difference": -9.55, "mean_absolute_difference_as_percent_of_the_mean_size": 3.8, "mean_absolute_difference_in_changes_between_members_as_percent_of_their_mean_size": 27.8}, "CCSD(T) against ωB97M-V": {"on_each_member's_sign": {"agree": 2, "disagree": 0}, "on_each_pair's_order": {"agree": 0, "disagree": 0, "too_close_to_tell": 1}, "mean_difference": -5.4, "mean_absolute_difference_as_percent_of_the_mean_size": 2.1, "mean_absolute_difference_in_changes_between_members_as_percent_of_their_mean_size": 106.7}}}, {"quantity": "the length of the bond that breaks, in Å", "methods_and_checks": ["Relaxed in PBE0-D3(BJ), in the DFT code. On 33 measured gas-phase bond lengths, PBE0-D3(BJ) is off by a mean of 0.009 Å (0.5%), and passes the marks that were set beforehand."], "members": [{"member": "LaCp2(iPr) (Z = Cp)", "PBE0-D3(BJ)": 2.474}, {"member": "La(iPr)3 (Z = iPr, isopropyl)", "PBE0-D3(BJ)": 2.461}]}]}